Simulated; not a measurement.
{"formula": "Ca", "space_group": "Fm-3m", "property": "sound speeds, the Debye temperature, and rough estimates of the thermal conductivity", "method": {"name": "Christoffel's equation for sound, starting from the crystal as relaxed in PBE", "program": "dft", "run_in": "PBE", "by_quantity": ["Debye temperature, longitudinal speed of sound, transverse speed of sound: PBE, from the elastic constants"], "in_general": "The elastic constants, from strained cells in the ground state's own method, give the speeds and the Debye temperature. Cahill's model gives the conductivity of a glass, and Slack's formula a rough one for the crystal, with no scattering calculated and the anharmonicity guessed from Poisson's ratio. In our test on 51 measured crystals, with r²SCAN's elastic constants, Slack's was typically off by a factor of 2.6, either way. The ground state's own program gives the stresses. Our own scripts fit the elastic constants to them, and apply the published formulas."}, "values": {"longitudinal_sound_speed_of_a_polycrystal_in_km/s": 4.2, "shear_sound_speed_of_a_polycrystal_in_km/s": 2.26, "Debye_mean_of_the_sound_speeds_in_km/s": 2.46, "highest_sound_speed_in_any_direction_in_km/s": 4.68, "lowest_sound_speed_in_any_direction_in_km/s": 1.57, "acoustic_impedance_of_a_polycrystal_in_MRayl": 6.6, "Debye_temperature_from_the_elastic_constants_in_K": 210, "least_lattice_thermal_conductivity_at_300_K_by_Cahill's_model_in_W/(m_K)": 0.39, "lattice_thermal_conductivity_at_300_K_by_Slack's_formula_in_W/(m_K)": null}, "structure": {"cell": {"a": 5.526}, "sites": [["Ca", "4a", 0, 0, 0]], "relaxed_in": "PBE", "starting_structure": "a measured one from the Crystallography Open Database"}, "notes_on_the_results": {"notes": ["Sound, from the elastic constants by the DFT code's PBE: in a polycrystal 4.20 km/s lengthwise and 2.26 in shear, from a bulk modulus of 17.1 GPa, a shear modulus of 8.1 GPa and a density of 1.58 g/cm³. Its acoustic impedance is 6.6 MRayl.", "The three waves' speeds in km/s are 3.76, 2.88 and 2.88 along a. Over all directions they range from 1.57 to 4.68.", "Debye temperature: 210 K, from a mean speed of 2.46 km/s, which is over the single crystal's directions and weights the slowest waves most.", "Cahill's model gives 0.39 W/(m K) at 300 K for the conductivity that its lattice would have as a glass, which is roughly the least that it could have.", "In PBE it is a metal, whose electrons carry and scatter heat, so Slack's estimate is left out."]}, "run_times": {"this_calculation": ["PBE relaxation in a fixed cell for the elastic constants, 2 runs (1 atom, 21×21×21 k-mesh, 1 step): 12 s each on 4 vCPUs (Intel Xeon)."]}}